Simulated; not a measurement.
{"series": "decomposition of an adsorbed fragment, as the crystal changes (reaction: SiH₂Cl* → SiHCl* + H*; face: (001)-2×1; cover of the other sites: none; site: the two atoms of one dimer; other atom's group: Cl)", "what_changes": "the crystal", "about": "These values are gathered from the members' own records, and the series may have further members that aren't given here. A pair of members is compared in the methods that have both. The methods disagree on it if two put it in opposite orders, each by more than any stated margin, and it's otherwise too close to tell if one is within that margin. Signs are counted likewise. A percentage is null where the mean size is within the margin. Agreement between methods doesn't show that they're right.", "quantities": [{"quantity": "the barrier from the lowest earlier minimum on the surface to the saddle, in eV", "methods_and_checks": ["Plane-wave PAW DFT on slabs in the DFT code, with no zero-point terms. A learned potential proposed the structures, r²SCAN+rVV10 converged them, and any other method is a single point on those. This sort of step missed our check against measurements. Against a barrier that we estimated from the measured lifetime of SiH₃ on Si(001) and an assumed prefactor, with zero-point terms added and the lowest of our mechanisms, r²SCAN+rVV10 was 0.34 eV too low (36% of its size). On the same structures the error was 0.34 eV (37%) in HSE06-D3(BJ), 0.53 eV (56%) in rev-vdW-DF2, 0.40 eV (43%) in RPBE. RPBE has no dispersion term, so can put a state that dispersion binds, as it does a large adsorbed molecule, far too high. The methods' agreement is therefore also counted without it."], "members": [{"member": "Ge, at the two atoms of one dimer (Ge–SiH₂Cl and Ge–Cl)", "note": "Its own record lists a doubt.", "r²SCAN+rVV10": 1.32, "HSE06-D3(BJ)": 1.44, "rev-vdW-DF2": 1.16, "RPBE": 1.28}, {"member": "Si, at the two atoms of one dimer (Si–SiH₂Cl and Si–Cl)", "note": "Its own record lists a doubt. In one of its states a bare dimer is flat, and the methods disagree on what that costs.", "r²SCAN+rVV10": 0.96, "HSE06-D3(BJ)": 1.09, "rev-vdW-DF2": 1.08, "RPBE": 1.16}], "agreement": {"margin": 0.03, "all methods but RPBE": {"on_each_member's_sign": {"agree": 2, "disagree": 0}, "on_each_pair's_order": {"agree": 1, "disagree": 0}}, "all methods": {"on_each_member's_sign": {"agree": 2, "disagree": 0}, "on_each_pair's_order": {"agree": 1, "disagree": 0}}, "HSE06-D3(BJ) against r²SCAN+rVV10": {"on_each_member's_sign": {"agree": 2, "disagree": 0}, "on_each_pair's_order": {"agree": 1, "disagree": 0}, "mean_difference": 0.125, "mean_absolute_difference_as_percent_of_the_mean_size": 11.0, "mean_absolute_difference_in_changes_between_members_as_percent_of_their_mean_size": 2.8}, "rev-vdW-DF2 against r²SCAN+rVV10": {"on_each_member's_sign": {"agree": 2, "disagree": 0}, "on_each_pair's_order": {"agree": 1, "disagree": 0}, "mean_difference": -0.02, "mean_absolute_difference_as_percent_of_the_mean_size": 12.3, "mean_absolute_difference_in_changes_between_members_as_percent_of_their_mean_size": 77.8}, "RPBE against r²SCAN+rVV10": {"on_each_member's_sign": {"agree": 2, "disagree": 0}, "on_each_pair's_order": {"agree": 1, "disagree": 0}, "mean_difference": 0.08, "mean_absolute_difference_as_percent_of_the_mean_size": 10.5, "mean_absolute_difference_in_changes_between_members_as_percent_of_their_mean_size": 66.7}}}, {"quantity": "the largest rise on the whole way from the reactants to the products, any desorption included, in eV", "methods_and_checks": ["Plane-wave PAW DFT on slabs in the DFT code, with no zero-point terms. A learned potential proposed the structures, r²SCAN+rVV10 converged them, and any other method is a single point on those. This sort of step missed our check against measurements. Against a barrier that we estimated from the measured lifetime of SiH₃ on Si(001) and an assumed prefactor, with zero-point terms added and the lowest of our mechanisms, r²SCAN+rVV10 was 0.34 eV too low (36% of its size). On the same structures the error was 0.34 eV (37%) in HSE06-D3(BJ), 0.53 eV (56%) in rev-vdW-DF2, 0.40 eV (43%) in RPBE. RPBE has no dispersion term, so can put a state that dispersion binds, as it does a large adsorbed molecule, far too high. The methods' agreement is therefore also counted without it."], "members": [{"member": "Ge, at the two atoms of one dimer (Ge–SiH₂Cl and Ge–Cl)", "note": "Its own record lists a doubt.", "r²SCAN+rVV10": 1.32, "HSE06-D3(BJ)": 1.44, "rev-vdW-DF2": 1.16, "RPBE": 1.28}, {"member": "Si, at the two atoms of one dimer (Si–SiH₂Cl and Si–Cl)", "note": "Its own record lists a doubt. In one of its states a bare dimer is flat, and the methods disagree on what that costs.", "r²SCAN+rVV10": 0.96, "HSE06-D3(BJ)": 1.09, "rev-vdW-DF2": 1.08, "RPBE": 1.16}], "agreement": {"margin": 0.03, "all methods but RPBE": {"on_each_member's_sign": {"agree": 2, "disagree": 0}, "on_each_pair's_order": {"agree": 1, "disagree": 0}}, "all methods": {"on_each_member's_sign": {"agree": 2, "disagree": 0}, "on_each_pair's_order": {"agree": 1, "disagree": 0}}, "HSE06-D3(BJ) against r²SCAN+rVV10": {"on_each_member's_sign": {"agree": 2, "disagree": 0}, "on_each_pair's_order": {"agree": 1, "disagree": 0}, "mean_difference": 0.125, "mean_absolute_difference_as_percent_of_the_mean_size": 11.0, "mean_absolute_difference_in_changes_between_members_as_percent_of_their_mean_size": 2.8}, "rev-vdW-DF2 against r²SCAN+rVV10": {"on_each_member's_sign": {"agree": 2, "disagree": 0}, "on_each_pair's_order": {"agree": 1, "disagree": 0}, "mean_difference": -0.02, "mean_absolute_difference_as_percent_of_the_mean_size": 12.3, "mean_absolute_difference_in_changes_between_members_as_percent_of_their_mean_size": 77.8}, "RPBE against r²SCAN+rVV10": {"on_each_member's_sign": {"agree": 2, "disagree": 0}, "on_each_pair's_order": {"agree": 1, "disagree": 0}, "mean_difference": 0.08, "mean_absolute_difference_as_percent_of_the_mean_size": 10.5, "mean_absolute_difference_in_changes_between_members_as_percent_of_their_mean_size": 66.7}}}, {"quantity": "the reaction energy, in eV", "methods_and_checks": ["Plane-wave PAW DFT on slabs in the DFT code, with no zero-point terms. A learned potential proposed the structures, r²SCAN+rVV10 converged them, and any other method is a single point on those. This sort of step missed our check against measurements. Against a barrier that we estimated from the measured lifetime of SiH₃ on Si(001) and an assumed prefactor, with zero-point terms added and the lowest of our mechanisms, r²SCAN+rVV10 was 0.34 eV too low (36% of its size). On the same structures the error was 0.34 eV (37%) in HSE06-D3(BJ), 0.53 eV (56%) in rev-vdW-DF2, 0.40 eV (43%) in RPBE. RPBE has no dispersion term, so can put a state that dispersion binds, as it does a large adsorbed molecule, far too high. The methods' agreement is therefore also counted without it."], "members": [{"member": "Ge, at the two atoms of one dimer (Ge–SiH₂Cl and Ge–Cl)", "note": "Its own record lists a doubt.", "r²SCAN+rVV10": -0.22, "HSE06-D3(BJ)": -0.14, "rev-vdW-DF2": -0.03, "RPBE": -0.07}, {"member": "Si, at the two atoms of one dimer (Si–SiH₂Cl and Si–Cl)", "note": "Its own record lists a doubt. In one of its states a bare dimer is flat, and the methods disagree on what that costs.", "r²SCAN+rVV10": -0.91, "HSE06-D3(BJ)": -0.83, "rev-vdW-DF2": -0.76, "RPBE": -0.81}], "agreement": {"margin": 0.03, "all methods but RPBE": {"on_each_member's_sign": {"agree": 1, "disagree": 0, "too_close_to_tell": 1}, "on_each_pair's_order": {"agree": 1, "disagree": 0}}, "all methods": {"on_each_member's_sign": {"agree": 1, "disagree": 0, "too_close_to_tell": 1}, "on_each_pair's_order": {"agree": 1, "disagree": 0}}, "HSE06-D3(BJ) against r²SCAN+rVV10": {"on_each_member's_sign": {"agree": 2, "disagree": 0}, "on_each_pair's_order": {"agree": 1, "disagree": 0}, "mean_difference": 0.08, "mean_absolute_difference_as_percent_of_the_mean_size": 14.2, "mean_absolute_difference_in_changes_between_members_as_percent_of_their_mean_size": 0.0}, "rev-vdW-DF2 against r²SCAN+rVV10": {"on_each_member's_sign": {"agree": 1, "disagree": 0, "too_close_to_tell": 1}, "on_each_pair's_order": {"agree": 1, "disagree": 0}, "mean_difference": 0.17, "mean_absolute_difference_as_percent_of_the_mean_size": 30.1, "mean_absolute_difference_in_changes_between_members_as_percent_of_their_mean_size": 5.8}, "RPBE against r²SCAN+rVV10": {"on_each_member's_sign": {"agree": 2, "disagree": 0}, "on_each_pair's_order": {"agree": 1, "disagree": 0}, "mean_difference": 0.125, "mean_absolute_difference_as_percent_of_the_mean_size": 22.1, "mean_absolute_difference_in_changes_between_members_as_percent_of_their_mean_size": 7.2}}}]}